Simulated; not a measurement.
{"series": "A radical breaks one of a surface atom's bonds (the etchant: H; the surface: α-cristobalite SiO₂(101) with 4.9 single silanols per nm²; the site: 1; the atom's end groups: F; the atom's bonds to the solid: 3; the atom that the radical attacks: its neighbour; the kind of bond: one to the solid)", "what_changes": "the atom's replaced neighbours, and where an atom has unlike bonds the one that breaks", "about": "These values are gathered from the members' own records, and the series may have further members that aren't given here. A pair of members is compared in the methods that have both. The methods disagree on it if two put it in opposite orders, each by more than any stated margin, and it's otherwise too close to tell if one is within that margin. Signs are counted likewise. A percentage is null where the mean size is within the margin. Agreement between methods doesn't show that they're right.", "quantities": [{"quantity": "the barrier from the lowest earlier minimum on the surface to the saddle, in eV", "methods_and_checks": [{"for": ["1 CH₂, bond to *O (a back bond)", "1 NH, bond to *O (a back bond)"], "about": "Plane-wave PAW DFT on slabs in VASP 6.6.1, with no zero-point terms. A learned potential proposed the structures, r²SCAN+rVV10 converged them, and any other method is a single point on those. For five abstractions of H from silanes and germane by H or Br atoms in the gas, whose measured activation energies are 0.03 to 0.22 eV, r²SCAN+rVV10 and HSE06-D3(BJ) gave no barrier, and CCSD(T) on r²SCAN+rVV10's paths was 67% too low, so all missed our mark. The highest step of one atom's removal didn't predict the measured activation energies of eight whole etches of Si and SiO₂, and missed our mark. Three of those, all by halogens or their atoms, had a stage for which no path to a stable product was found, and the other five were off by 0.8 eV on average (about 80%). These checks, and any counts of repeated searches, are from calculations in our DFT code, another code. The quickest 26 of 28 steps that were searched afresh in both codes had the same sort of outcome, though in one a search found only a part of the path. Their r²SCAN+rVV10 barriers and other energies differed by a mean 0.018 eV (under 2%), and by at most 0.05 eV but for two reaction energies (0.13 and 0.28 eV), whose searches probably found different products. The other 2 weren't compared. RPBE has no dispersion term, so can put a state that dispersion binds, as it does a large adsorbed molecule, far too high. The methods' agreement is therefore also counted without it."}, {"for": ["2 CH₂, bond to *O (a back bond)", "none, bond to *O (a back bond)"], "about": "Plane-wave PAW DFT on slabs in VASP 6.6.1, with no zero-point terms. A learned potential proposed the structures, r²SCAN+rVV10 converged them, and any other method is a single point on those. For five abstractions of H from silanes and germane by H or Br atoms in the gas, whose measured activation energies are 0.03 to 0.22 eV, r²SCAN+rVV10 and HSE06-D3(BJ) gave no barrier, and CCSD(T) on r²SCAN+rVV10's paths was 67% too low, so all missed our mark. The highest step of one atom's removal didn't predict the measured activation energies of eight whole etches of Si and SiO₂, and missed our mark. Three of those, all by halogens or their atoms, had a stage for which no path to a stable product was found, and the other five were off by 0.8 eV on average (about 80%). These checks, and any counts of repeated searches, are from calculations in our DFT code, another code. The quickest 26 of 28 steps that were searched afresh in both codes had the same sort of outcome, though in one a search found only a part of the path. Their r²SCAN+rVV10 barriers and other energies differed by a mean 0.018 eV (under 2%), and by at most 0.05 eV but for two reaction energies (0.13 and 0.28 eV), whose searches probably found different products. The other 2 weren't compared. RPBE has no dispersion term, so can put a state that dispersion binds, as it does a large adsorbed molecule, far too high. The methods' agreement is therefore also counted without it. A value “on a cluster” is a hybrid's on the slab, corrected to the named method on a cluster that is cut from it, and so isn't independent of that hybrid's."}], "members": [{"member": "1 CH₂, bond to *O (a back bond)", "note": "No path was found."}, {"member": "1 NH, bond to *O (a back bond)", "note": "No path was found."}, {"member": "2 CH₂, bond to *O (a back bond)", "note": "Its own record lists a doubt.", "r²SCAN+rVV10": 1.67, "CCSD(T) on a cluster": 2.17, "HSE06-D3(BJ)": 1.84, "rev-vdW-DF2": 1.39, "RPBE": 1.67, "ωB97M-V on a cluster": 2.05}, {"member": "none, bond to *O (a back bond)", "note": "Its own record lists a doubt.", "r²SCAN+rVV10": 1.57, "CCSD(T) on a cluster": 1.95, "HSE06-D3(BJ)": 1.69, "rev-vdW-DF2": 1.37, "RPBE": 1.5, "ωB97M-V on a cluster": 1.82}], "agreement": {"margin": 0.03, "all methods but CCSD(T) on a cluster and RPBE and ωB97M-V on a cluster": {"on_each_member's_sign": {"agree": 2, "disagree": 0}, "on_each_pair's_order": {"agree": 0, "disagree": 0, "too_close_to_tell": 1}}, "all methods": {"on_each_member's_sign": {"agree": 2, "disagree": 0}, "on_each_pair's_order": {"agree": 0, "disagree": 0, "too_close_to_tell": 1}}, "HSE06-D3(BJ) against r²SCAN+rVV10": {"on_each_member's_sign": {"agree": 2, "disagree": 0}, "on_each_pair's_order": {"agree": 1, "disagree": 0}, "mean_difference": 0.145, "mean_absolute_difference_as_percent_of_the_mean_size": 9.0, "mean_absolute_difference_in_changes_between_members_as_percent_of_their_mean_size": 50.0}, "rev-vdW-DF2 against r²SCAN+rVV10": {"on_each_member's_sign": {"agree": 2, "disagree": 0}, "on_each_pair's_order": {"agree": 0, "disagree": 0, "too_close_to_tell": 1}, "mean_difference": -0.24, "mean_absolute_difference_as_percent_of_the_mean_size": 14.8, "mean_absolute_difference_in_changes_between_members_as_percent_of_their_mean_size": 80.0}, "CCSD(T) on a cluster against r²SCAN+rVV10": {"on_each_member's_sign": {"agree": 2, "disagree": 0}, "on_each_pair's_order": {"agree": 1, "disagree": 0}, "mean_difference": 0.44, "mean_absolute_difference_as_percent_of_the_mean_size": 27.2, "mean_absolute_difference_in_changes_between_members_as_percent_of_their_mean_size": 120.0}, "RPBE against r²SCAN+rVV10": {"on_each_member's_sign": {"agree": 2, "disagree": 0}, "on_each_pair's_order": {"agree": 1, "disagree": 0}, "mean_difference": -0.035, "mean_absolute_difference_as_percent_of_the_mean_size": 2.2, "mean_absolute_difference_in_changes_between_members_as_percent_of_their_mean_size": 70.0}, "ωB97M-V on a cluster against r²SCAN+rVV10": {"on_each_member's_sign": {"agree": 2, "disagree": 0}, "on_each_pair's_order": {"agree": 1, "disagree": 0}, "mean_difference": 0.315, "mean_absolute_difference_as_percent_of_the_mean_size": 19.4, "mean_absolute_difference_in_changes_between_members_as_percent_of_their_mean_size": 130.0}}}, {"quantity": "the largest rise on the whole way from the reactants to the products, any desorption included, in eV", "methods_and_checks": [{"for": ["1 CH₂, bond to *O (a back bond)", "1 NH, bond to *O (a back bond)"], "about": "Plane-wave PAW DFT on slabs in VASP 6.6.1, with no zero-point terms. A learned potential proposed the structures, r²SCAN+rVV10 converged them, and any other method is a single point on those. For five abstractions of H from silanes and germane by H or Br atoms in the gas, whose measured activation energies are 0.03 to 0.22 eV, r²SCAN+rVV10 and HSE06-D3(BJ) gave no barrier, and CCSD(T) on r²SCAN+rVV10's paths was 67% too low, so all missed our mark. The highest step of one atom's removal didn't predict the measured activation energies of eight whole etches of Si and SiO₂, and missed our mark. Three of those, all by halogens or their atoms, had a stage for which no path to a stable product was found, and the other five were off by 0.8 eV on average (about 80%). These checks, and any counts of repeated searches, are from calculations in our DFT code, another code. The quickest 26 of 28 steps that were searched afresh in both codes had the same sort of outcome, though in one a search found only a part of the path. Their r²SCAN+rVV10 barriers and other energies differed by a mean 0.018 eV (under 2%), and by at most 0.05 eV but for two reaction energies (0.13 and 0.28 eV), whose searches probably found different products. The other 2 weren't compared. RPBE has no dispersion term, so can put a state that dispersion binds, as it does a large adsorbed molecule, far too high. The methods' agreement is therefore also counted without it."}, {"for": ["2 CH₂, bond to *O (a back bond)", "none, bond to *O (a back bond)"], "about": "Plane-wave PAW DFT on slabs in VASP 6.6.1, with no zero-point terms. A learned potential proposed the structures, r²SCAN+rVV10 converged them, and any other method is a single point on those. For five abstractions of H from silanes and germane by H or Br atoms in the gas, whose measured activation energies are 0.03 to 0.22 eV, r²SCAN+rVV10 and HSE06-D3(BJ) gave no barrier, and CCSD(T) on r²SCAN+rVV10's paths was 67% too low, so all missed our mark. The highest step of one atom's removal didn't predict the measured activation energies of eight whole etches of Si and SiO₂, and missed our mark. Three of those, all by halogens or their atoms, had a stage for which no path to a stable product was found, and the other five were off by 0.8 eV on average (about 80%). These checks, and any counts of repeated searches, are from calculations in our DFT code, another code. The quickest 26 of 28 steps that were searched afresh in both codes had the same sort of outcome, though in one a search found only a part of the path. Their r²SCAN+rVV10 barriers and other energies differed by a mean 0.018 eV (under 2%), and by at most 0.05 eV but for two reaction energies (0.13 and 0.28 eV), whose searches probably found different products. The other 2 weren't compared. RPBE has no dispersion term, so can put a state that dispersion binds, as it does a large adsorbed molecule, far too high. The methods' agreement is therefore also counted without it. A value “on a cluster” is a hybrid's on the slab, corrected to the named method on a cluster that is cut from it, and so isn't independent of that hybrid's."}], "members": [{"member": "1 CH₂, bond to *O (a back bond)", "note": "No path was found."}, {"member": "1 NH, bond to *O (a back bond)", "note": "No path was found."}, {"member": "2 CH₂, bond to *O (a back bond)", "note": "Its own record lists a doubt.", "r²SCAN+rVV10": 1.67, "CCSD(T) on a cluster": 2.17, "HSE06-D3(BJ)": 1.84, "rev-vdW-DF2": 1.39, "RPBE": 1.67, "ωB97M-V on a cluster": 2.05}, {"member": "none, bond to *O (a back bond)", "note": "Its own record lists a doubt.", "r²SCAN+rVV10": 1.57, "CCSD(T) on a cluster": 1.95, "HSE06-D3(BJ)": 1.69, "rev-vdW-DF2": 1.37, "RPBE": 1.56, "ωB97M-V on a cluster": 1.82}], "agreement": {"margin": 0.03, "all methods but CCSD(T) on a cluster and RPBE and ωB97M-V on a cluster": {"on_each_member's_sign": {"agree": 2, "disagree": 0}, "on_each_pair's_order": {"agree": 0, "disagree": 0, "too_close_to_tell": 1}}, "all methods": {"on_each_member's_sign": {"agree": 2, "disagree": 0}, "on_each_pair's_order": {"agree": 0, "disagree": 0, "too_close_to_tell": 1}}, "HSE06-D3(BJ) against r²SCAN+rVV10": {"on_each_member's_sign": {"agree": 2, "disagree": 0}, "on_each_pair's_order": {"agree": 1, "disagree": 0}, "mean_difference": 0.145, "mean_absolute_difference_as_percent_of_the_mean_size": 9.0, "mean_absolute_difference_in_changes_between_members_as_percent_of_their_mean_size": 50.0}, "rev-vdW-DF2 against r²SCAN+rVV10": {"on_each_member's_sign": {"agree": 2, "disagree": 0}, "on_each_pair's_order": {"agree": 0, "disagree": 0, "too_close_to_tell": 1}, "mean_difference": -0.24, "mean_absolute_difference_as_percent_of_the_mean_size": 14.8, "mean_absolute_difference_in_changes_between_members_as_percent_of_their_mean_size": 80.0}, "CCSD(T) on a cluster against r²SCAN+rVV10": {"on_each_member's_sign": {"agree": 2, "disagree": 0}, "on_each_pair's_order": {"agree": 1, "disagree": 0}, "mean_difference": 0.44, "mean_absolute_difference_as_percent_of_the_mean_size": 27.2, "mean_absolute_difference_in_changes_between_members_as_percent_of_their_mean_size": 120.0}, "RPBE against r²SCAN+rVV10": {"on_each_member's_sign": {"agree": 2, "disagree": 0}, "on_each_pair's_order": {"agree": 1, "disagree": 0}, "mean_difference": -0.005, "mean_absolute_difference_as_percent_of_the_mean_size": 0.3, "mean_absolute_difference_in_changes_between_members_as_percent_of_their_mean_size": 10.0}, "ωB97M-V on a cluster against r²SCAN+rVV10": {"on_each_member's_sign": {"agree": 2, "disagree": 0}, "on_each_pair's_order": {"agree": 1, "disagree": 0}, "mean_difference": 0.315, "mean_absolute_difference_as_percent_of_the_mean_size": 19.4, "mean_absolute_difference_in_changes_between_members_as_percent_of_their_mean_size": 130.0}}}, {"quantity": "the saddle's energy from the gas, in eV", "methods_and_checks": [{"for": ["1 CH₂, bond to *O (a back bond)", "1 NH, bond to *O (a back bond)"], "about": "Plane-wave PAW DFT on slabs in VASP 6.6.1, with no zero-point terms. A learned potential proposed the structures, r²SCAN+rVV10 converged them, and any other method is a single point on those. For five abstractions of H from silanes and germane by H or Br atoms in the gas, whose measured activation energies are 0.03 to 0.22 eV, r²SCAN+rVV10 and HSE06-D3(BJ) gave no barrier, and CCSD(T) on r²SCAN+rVV10's paths was 67% too low, so all missed our mark. The highest step of one atom's removal didn't predict the measured activation energies of eight whole etches of Si and SiO₂, and missed our mark. Three of those, all by halogens or their atoms, had a stage for which no path to a stable product was found, and the other five were off by 0.8 eV on average (about 80%). These checks, and any counts of repeated searches, are from calculations in our DFT code, another code. The quickest 26 of 28 steps that were searched afresh in both codes had the same sort of outcome, though in one a search found only a part of the path. Their r²SCAN+rVV10 barriers and other energies differed by a mean 0.018 eV (under 2%), and by at most 0.05 eV but for two reaction energies (0.13 and 0.28 eV), whose searches probably found different products. The other 2 weren't compared. RPBE has no dispersion term, so can put a state that dispersion binds, as it does a large adsorbed molecule, far too high. The methods' agreement is therefore also counted without it."}, {"for": ["2 CH₂, bond to *O (a back bond)", "none, bond to *O (a back bond)"], "about": "Plane-wave PAW DFT on slabs in VASP 6.6.1, with no zero-point terms. A learned potential proposed the structures, r²SCAN+rVV10 converged them, and any other method is a single point on those. For five abstractions of H from silanes and germane by H or Br atoms in the gas, whose measured activation energies are 0.03 to 0.22 eV, r²SCAN+rVV10 and HSE06-D3(BJ) gave no barrier, and CCSD(T) on r²SCAN+rVV10's paths was 67% too low, so all missed our mark. The highest step of one atom's removal didn't predict the measured activation energies of eight whole etches of Si and SiO₂, and missed our mark. Three of those, all by halogens or their atoms, had a stage for which no path to a stable product was found, and the other five were off by 0.8 eV on average (about 80%). These checks, and any counts of repeated searches, are from calculations in our DFT code, another code. The quickest 26 of 28 steps that were searched afresh in both codes had the same sort of outcome, though in one a search found only a part of the path. Their r²SCAN+rVV10 barriers and other energies differed by a mean 0.018 eV (under 2%), and by at most 0.05 eV but for two reaction energies (0.13 and 0.28 eV), whose searches probably found different products. The other 2 weren't compared. RPBE has no dispersion term, so can put a state that dispersion binds, as it does a large adsorbed molecule, far too high. The methods' agreement is therefore also counted without it. A value “on a cluster” is a hybrid's on the slab, corrected to the named method on a cluster that is cut from it, and so isn't independent of that hybrid's."}], "members": [{"member": "1 CH₂, bond to *O (a back bond)", "note": "No path was found."}, {"member": "1 NH, bond to *O (a back bond)", "note": "No path was found."}, {"member": "2 CH₂, bond to *O (a back bond)", "note": "Its own record lists a doubt.", "r²SCAN+rVV10": 1.58, "CCSD(T) on a cluster": 2.13, "HSE06-D3(BJ)": 1.79, "rev-vdW-DF2": 1.29, "RPBE": 1.7, "ωB97M-V on a cluster": 2.0}, {"member": "none, bond to *O (a back bond)", "note": "Its own record lists a doubt.", "r²SCAN+rVV10": 1.5, "CCSD(T) on a cluster": 1.92, "HSE06-D3(BJ)": 1.65, "rev-vdW-DF2": 1.3, "RPBE": 1.56, "ωB97M-V on a cluster": 1.8}], "agreement": {"margin": 0.03, "all methods but CCSD(T) on a cluster and RPBE and ωB97M-V on a cluster": {"on_each_member's_sign": {"agree": 2, "disagree": 0}, "on_each_pair's_order": {"agree": 0, "disagree": 0, "too_close_to_tell": 1}}, "all methods": {"on_each_member's_sign": {"agree": 2, "disagree": 0}, "on_each_pair's_order": {"agree": 0, "disagree": 0, "too_close_to_tell": 1}}, "HSE06-D3(BJ) against r²SCAN+rVV10": {"on_each_member's_sign": {"agree": 2, "disagree": 0}, "on_each_pair's_order": {"agree": 1, "disagree": 0}, "mean_difference": 0.18, "mean_absolute_difference_as_percent_of_the_mean_size": 11.7, "mean_absolute_difference_in_changes_between_members_as_percent_of_their_mean_size": 75.0}, "rev-vdW-DF2 against r²SCAN+rVV10": {"on_each_member's_sign": {"agree": 2, "disagree": 0}, "on_each_pair's_order": {"agree": 0, "disagree": 0, "too_close_to_tell": 1}, "mean_difference": -0.245, "mean_absolute_difference_as_percent_of_the_mean_size": 15.9, "mean_absolute_difference_in_changes_between_members_as_percent_of_their_mean_size": 112.5}, "CCSD(T) on a cluster against r²SCAN+rVV10": {"on_each_member's_sign": {"agree": 2, "disagree": 0}, "on_each_pair's_order": {"agree": 1, "disagree": 0}, "mean_difference": 0.485, "mean_absolute_difference_as_percent_of_the_mean_size": 31.5, "mean_absolute_difference_in_changes_between_members_as_percent_of_their_mean_size": 162.5}, "RPBE against r²SCAN+rVV10": {"on_each_member's_sign": {"agree": 2, "disagree": 0}, "on_each_pair's_order": {"agree": 1, "disagree": 0}, "mean_difference": 0.09, "mean_absolute_difference_as_percent_of_the_mean_size": 5.8, "mean_absolute_difference_in_changes_between_members_as_percent_of_their_mean_size": 75.0}, "ωB97M-V on a cluster against r²SCAN+rVV10": {"on_each_member's_sign": {"agree": 2, "disagree": 0}, "on_each_pair's_order": {"agree": 1, "disagree": 0}, "mean_difference": 0.36, "mean_absolute_difference_as_percent_of_the_mean_size": 23.4, "mean_absolute_difference_in_changes_between_members_as_percent_of_their_mean_size": 150.0}}}, {"quantity": "the reaction energy, in eV", "methods_and_checks": [{"for": ["1 CH₂, bond to *O (a back bond)", "1 NH, bond to *O (a back bond)"], "about": "Plane-wave PAW DFT on slabs in VASP 6.6.1, with no zero-point terms. A learned potential proposed the structures, r²SCAN+rVV10 converged them, and any other method is a single point on those. For five abstractions of H from silanes and germane by H or Br atoms in the gas, whose measured activation energies are 0.03 to 0.22 eV, r²SCAN+rVV10 and HSE06-D3(BJ) gave no barrier, and CCSD(T) on r²SCAN+rVV10's paths was 67% too low, so all missed our mark. The highest step of one atom's removal didn't predict the measured activation energies of eight whole etches of Si and SiO₂, and missed our mark. Three of those, all by halogens or their atoms, had a stage for which no path to a stable product was found, and the other five were off by 0.8 eV on average (about 80%). These checks, and any counts of repeated searches, are from calculations in our DFT code, another code. The quickest 26 of 28 steps that were searched afresh in both codes had the same sort of outcome, though in one a search found only a part of the path. Their r²SCAN+rVV10 barriers and other energies differed by a mean 0.018 eV (under 2%), and by at most 0.05 eV but for two reaction energies (0.13 and 0.28 eV), whose searches probably found different products. The other 2 weren't compared. RPBE has no dispersion term, so can put a state that dispersion binds, as it does a large adsorbed molecule, far too high. The methods' agreement is therefore also counted without it."}, {"for": ["2 CH₂, bond to *O (a back bond)", "none, bond to *O (a back bond)"], "about": "Plane-wave PAW DFT on slabs in VASP 6.6.1, with no zero-point terms. A learned potential proposed the structures, r²SCAN+rVV10 converged them, and any other method is a single point on those. For five abstractions of H from silanes and germane by H or Br atoms in the gas, whose measured activation energies are 0.03 to 0.22 eV, r²SCAN+rVV10 and HSE06-D3(BJ) gave no barrier, and CCSD(T) on r²SCAN+rVV10's paths was 67% too low, so all missed our mark. The highest step of one atom's removal didn't predict the measured activation energies of eight whole etches of Si and SiO₂, and missed our mark. Three of those, all by halogens or their atoms, had a stage for which no path to a stable product was found, and the other five were off by 0.8 eV on average (about 80%). These checks, and any counts of repeated searches, are from calculations in our DFT code, another code. The quickest 26 of 28 steps that were searched afresh in both codes had the same sort of outcome, though in one a search found only a part of the path. Their r²SCAN+rVV10 barriers and other energies differed by a mean 0.018 eV (under 2%), and by at most 0.05 eV but for two reaction energies (0.13 and 0.28 eV), whose searches probably found different products. The other 2 weren't compared. RPBE has no dispersion term, so can put a state that dispersion binds, as it does a large adsorbed molecule, far too high. The methods' agreement is therefore also counted without it. A value “on a cluster” is a hybrid's on the slab, corrected to the named method on a cluster that is cut from it, and so isn't independent of that hybrid's."}], "members": [{"member": "1 CH₂, bond to *O (a back bond)", "note": "Its own record lists a doubt.", "r²SCAN+rVV10": 1.14, "HSE06-D3(BJ)": 1.19, "rev-vdW-DF2": 0.96, "RPBE": 1.11}, {"member": "1 NH, bond to *O (a back bond)", "note": "Its own record lists a doubt.", "r²SCAN+rVV10": 0.94, "HSE06-D3(BJ)": 1.03, "rev-vdW-DF2": 0.75, "RPBE": 1.0}, {"member": "2 CH₂, bond to *O (a back bond)", "note": "Its own record lists a doubt. It's to the lowest product found. The path's own is +1.06 eV in r²SCAN+rVV10.", "r²SCAN+rVV10": 0.83, "HSE06-D3(BJ)": 0.87, "rev-vdW-DF2": 0.6, "RPBE": 0.78}, {"member": "none, bond to *O (a back bond)", "note": "Its own record lists a doubt. It's to the lowest product found, which is at another bond or site than the path. The path's own is +0.83 eV in r²SCAN+rVV10.", "r²SCAN+rVV10": 0.61, "HSE06-D3(BJ)": 0.66, "rev-vdW-DF2": 0.4, "RPBE": 0.58}], "agreement": {"margin": 0.03, "all methods but RPBE": {"on_each_member's_sign": {"agree": 4, "disagree": 0}, "on_each_pair's_order": {"agree": 6, "disagree": 0}}, "all methods": {"on_each_member's_sign": {"agree": 4, "disagree": 0}, "on_each_pair's_order": {"agree": 6, "disagree": 0}}, "HSE06-D3(BJ) against r²SCAN+rVV10": {"on_each_member's_sign": {"agree": 4, "disagree": 0}, "on_each_pair's_order": {"agree": 6, "disagree": 0}, "mean_difference": 0.0575, "mean_absolute_difference_as_percent_of_the_mean_size": 6.5, "mean_absolute_difference_in_changes_between_members_as_percent_of_their_mean_size": 8.8}, "rev-vdW-DF2 against r²SCAN+rVV10": {"on_each_member's_sign": {"agree": 4, "disagree": 0}, "on_each_pair's_order": {"agree": 6, "disagree": 0}, "mean_difference": -0.202, "mean_absolute_difference_as_percent_of_the_mean_size": 23.0, "mean_absolute_difference_in_changes_between_members_as_percent_of_their_mean_size": 10.0}, "RPBE against r²SCAN+rVV10": {"on_each_member's_sign": {"agree": 4, "disagree": 0}, "on_each_pair's_order": {"agree": 6, "disagree": 0}, "mean_difference": -0.0125, "mean_absolute_difference_as_percent_of_the_mean_size": 4.8, "mean_absolute_difference_in_changes_between_members_as_percent_of_their_mean_size": 19.4}}}, {"quantity": "the adsorption energy, in eV"}]}